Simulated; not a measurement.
{"formula": "InCrTeO6", "space_group": "P-31c", "property": "dielectric response", "method": {"name": "r²SCAN+U (U = 1 eV on Cr) finite displacements for the vibrations and the Born charges, by forces and Berry phases, and HSE06 perturbation theory for the electronic permittivity, at 0 K, in its magnetic order and averaged over that order's domains", "program": "dft", "known_error": "In our tests of this method on magnetic insulators in which HSE06 gave a value, most of them with a U, the electronic permittivity was typically 5% from the measured one (12 crystals, whose mean errors reached 10%), and the static one typically 7% (15, many measured at room temperature, whose mean errors reached 21%)."}, "notes": ["The indices and the reflectance, at normal incidence, hold well below the gap and above the vibrations, and the polarisability is by Clausius and Mossotti's relation. A single permittivity is a mean over directions, and the single index and the reflectance follow from the mean electronic permittivity. The principal indices are listed lowest first, and the birefringence is their spread.", "Tensors have x along a and y in the plane of a and b, and a Born tensor is that of the atom at its site's listed position, with a row for each direction of the field.", "The listed frequencies are harmonic, at Γ and transverse, with each degenerate set given once. Stability away from Γ wasn't calculated.", "The values leave out spin–orbit coupling.", "The remaining notes are on the crystal's structure and ground state.", "In our tests on oxides, the gap in r²SCAN with a U missed measured ones by 0.5 eV on average, and was about as often too wide as too narrow.", "r²SCAN+U can choose the wrong magnetic order, or give one to a crystal that really has none."], "caution": "Some of these results are doubtful; see the notes after them.", "values": {"static_permittivity": 10.7, "electronic_permittivity": 4.13, "ionic_permittivity": 6.57, "refractive_index": 2.03, "principal_refractive_indices": [1.917, 2.087, 2.087], "birefringence": 0.17, "reflectance_below_the_gap": 0.116, "electronic_polarisability_Å3_per_formula_unit": 12.6, "static_permittivity_tensor": [[10.8, 0, 0], [0, 10.8, 0], [0, 0, 10.5]], "electronic_permittivity_tensor": [[4.36, 0, 0], [0, 4.36, 0], [0, 0, 3.68]], "born_charges_e": [{"site": "In", "mean": 3.88, "tensor": [[3.69, -0.12, 0], [0.12, 3.69, 0], [0, 0, 4.25]]}, {"site": "Cr", "mean": 2.96, "tensor": [[3.45, 0, 0], [0, 3.45, 0], [0, 0, 1.99]]}, {"site": "Te", "mean": 5.05, "tensor": [[5.59, 0, 0], [0, 5.59, 0], [0, 0, 3.96]]}, {"site": "O", "mean": -1.98, "tensor": [[-2.29, -0.24, 0.4], [-0.19, -1.95, -0.54], [0.29, -0.61, -1.7]]}], "infrared_active_frequencies_cm-1": [143, 158, 187, 213, 235, 317, 339, 380, 499, 526, 541, 617, 623, 690], "permittivity_that_each_adds": [0.07, 1.61, 1.03, 0.04, 0.06, 0.01, 0.9, 0.0, 1.4, 0.61, 0.25, 0.12, 0.37, 0.11], "other_optical_frequencies_cm-1": [111, 159, 199, 206, 282, 337, 361, 377, 390, 407, 500, 529, 547, 586, 588, 599, 664, 711, 716, 741], "highest_polar_longitudinal_frequency_cm-1": 749}, "structure": {"cell": {"a": 5.097, "c": 9.161}, "sites": [["In", "2b", 0, 0, 0], ["Cr", "2c", "1/3", "2/3", 0.25], ["Te", "2d", "2/3", "1/3", 0.25], ["O", "12i", 0.0077, 0.3594, 0.6351]], "relaxed_in": "r²SCAN+U (U = 1 eV on Cr)", "starting_structure": "a calculated one from the Open Quantum Materials Database"}, "ground_state": {"method": "r²SCAN+U", "program": "dft", "energy_above_hull_meV_per_atom": 13, "magnetic_order": "antiferromagnetic"}, "notes_on_the_results": {"notes": ["Those differ slightly, which adds to the error of any difference between the runs, and can by itself fail a check.", "Perturbation theory here doesn't take r²SCAN with spin, so the electronic permittivity is HSE06's, on the same structure. The field's k-mesh was a little too coarse. So HSE06's response is corrected by half of the change that PBEsol+U shows from that mesh to a converged one, since HSE06's electronic permittivity changed by about that share in our tests. Uncorrected, the mean electronic permittivity is 4.10.", "Of the 6.57 that the ions add to the mean permittivity, 1.61 comes from the vibration at 158 cm⁻¹ (kinetic energy 57% In and 36% O), 1.40 from that at 499 cm⁻¹ (84% O and 14% Cr) and 1.03 from that at 187 cm⁻¹ (70% In and 15% Te). The polar vibrations' mean frequency, weighted by what each adds and taken over inverse squares, is 239 cm⁻¹.", "The lowest optical vibration's kinetic energy is 49% Te, 31% O and 20% Cr, and the highest one's 81% O and 11% Te.", "The structure's symmetry forbids piezoelectricity.", "For comparison, the crystal was relaxed again and calculated wholly in PBEsol, with a U of 2.8 eV on Cr. Its volume there is 0.1% larger. Its gap on the k-mesh is then 1.19 eV. That gives a mean electronic permittivity of 4.99 and a static one of 12.0, with the lowest vibration at 108 cm⁻¹. That relaxation, and any run in PBEsol with phonons or Berry phases, count in this record's times, but not in its values."]}, "run_times": {"this_property": ["r²SCAN+U finite-difference Γ-point phonons with their ground state (36 atoms, 45 k-points, spin-polarised): 12 min on 16 vCPUs (AMD EPYC).", "r²SCAN+U single point with Berry-phase polarisation, 28 runs (36 atoms, 96 k-points, spin-polarised): 26 s to 1.9 min each on 16 vCPUs, summing to 37 min.", "HSE06 single point (36 atoms, 12 k-points, spin-polarised): 47 s on 16 vCPUs (AMD EPYC).", "HSE06 DFPT permittivity and Born charges with their ground state (36 atoms, 12 k-points, spin-polarised): 46 min on 32 vCPUs (AMD EPYC).", "PBEsol+U single point (36 atoms, 24 k-points, spin-polarised): 23 s on 4 vCPUs (AMD EPYC).", "PBEsol+U single point, 2 runs (36 atoms, 90 k-points, spin-polarised): 17 to 22 s each on 16 vCPUs (AMD EPYC).", "PBEsol+U single point with band energies, 4 runs (36 atoms, 90 k-points, spin-polarised): from 19 s (bands at 10 k-points) to 47 s (bands at 47 k-points) on 16 vCPUs (AMD EPYC), summing to 2.0 min.", "PBEsol+U DFPT permittivity and Born charges with their ground state (36 atoms, 12 k-points, spin-polarised): 3.0 min on 16 vCPUs (AMD EPYC).", "PBEsol+U DFPT permittivity and Born charges with their ground state (36 atoms, 45 k-points, further k-points of its own for the field's response, spin-polarised): 1.8 min on 16 vCPUs (AMD EPYC).", "PBEsol+U relaxation (36 atoms, 24 k-points, spin-polarised, 6 steps): 20 s on 16 vCPUs (AMD EPYC).", "PBEsol+U DFPT Γ-point phonons, permittivity and Born charges with their ground state (36 atoms, 54 k-points, further k-points of its own for the field's response, spin-polarised): 10 min on 16 vCPUs (AMD EPYC).", "Together these used 43 vCPU-hours."]}}